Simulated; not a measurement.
{"formula": "CaZnTi2O6", "space_group": "C2/c", "property": "elastic stiffness", "method": {"name": "r²SCAN, from the stresses under strains of about 1% with the atoms relaxed, at 0 K", "program": "dft", "known_error": "In our tests of r²SCAN on semiconductors and insulators without moments, the bulk modulus was typically 6% from the measured one (167 crystals), and the shear modulus 4%, mostly too high (57)."}, "notes": ["The constants are the independent ones, in Voigt's notation, with x along a and y in the plane of a and b.", "The first three moduli are a polycrystal's, as Hill's means of Reuss's and Voigt's bounds, and they give the sound speeds and the Debye temperature. The hydrostatic bulk modulus is a single crystal's, in the limit of zero pressure. The minimum conductivity is Cahill's estimate of what vibrations alone would carry in the same solid fully disordered, at high temperature, and isn't the crystal's.", "An elastically stable crystal can still have unstable vibrations.", "The remaining notes are on the crystal's structure and ground state.", "In a wide-gap oxide of Ti, V, Nb, Ta, Mo or W, the gap in r²SCAN is typically 0 to 15% below the measured edge of absorption, by our tests."], "values": {"bulk_modulus_GPa": 88.0, "shear_modulus_GPa": 38.2, "young_modulus_GPa": 100, "poisson_ratio": 0.31, "elastically_stable": true, "elastic_constants_GPa": {"C11": 152, "C12": 63.3, "C13": 51.3, "C22": 119, "C23": 66.2, "C33": 165, "C44": 40.4, "C55": 45.9, "C66": 30.3, "C15": -21.5, "C25": 2.8, "C35": 8.8, "C46": 7.6}, "density_g_per_cm3": 3.61, "hydrostatic_bulk_modulus_GPa": 87.5, "bulk_modulus_bounds_GPa": [87.5, 88.6], "shear_modulus_bounds_GPa": [36.1, 40.3], "universal_anisotropy_index": 0.61, "bulk_over_shear_modulus": 2.31, "young_moduli_along_x_y_z_GPa": [103, 78.0, 124], "linear_compressibilities_along_x_y_z_per_TPa": [3.74, 4.75, 2.94], "longitudinal_sound_speed_km_per_s": 6.2, "transverse_sound_speed_km_per_s": 3.25, "mean_sound_speed_km_per_s": 3.64, "debye_temperature_K": 453, "minimum_lattice_thermal_conductivity_W_per_m_K": 1.2}, "structure": {"cell": {"a": 9.318, "b": 10.58, "c": 6.095, "beta": 114.59}, "sites": [["Ca", "4e", 0, 0.1013, 0.25], ["Zn", "4e", 0, 0.7995, 0.25], ["Ti", "8f", 0.1505, 0.4185, 0.1846], ["O", "8f", 0.1033, 0.2602, 0.0761], ["O", "8f", 0.1161, 0.4509, 0.4613], ["O", "8f", 0.1348, 0.0752, 0.6763]], "relaxed_in": "r²SCAN", "starting_structure": "a calculated one from the Alexandria database"}, "ground_state": {"method": "r²SCAN", "program": "dft", "energy_above_hull_meV_per_atom": 58, "magnetic_order": "none"}, "run_times": {"this_property": ["r²SCAN relaxation in a fixed cell for the elastic constants, 9 runs (20 atoms, 75 k-points): from 8 s (2 steps) to 27 s (6 steps) on 16 vCPUs, summing to 2.8 min."]}}